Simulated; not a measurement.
{"formula": "LaCoHf2N4", "space_group": "Cmcm", "property": "relaxed structure and formation energy", "method": {"name": "r²SCAN", "program": "dft", "known_error": "On magnetic metals in our tests, it missed measured formation enthalpies by 0.08 eV per atom and volumes by 2% on average. Its competing phases and elements may have used any of our builds. Put on one zero, their energies agreed within 0.13 meV per atom in nine of ten, but about one magnetic run in fifty ended in another state."}, "notes": ["A learned potential took the relaxation's first steps, and DFT finished it. No distortion of lower symmetry was looked for, except any that an order of spins or orbitals brings, so the crystal may be unstable against one.", "The values with spin–orbit coupling rest on a further run, with no atom moved and the spins started along c. All the others leave it out.", "The hull is built from a list of measured and predicted phases of these elements, in the same method. Most of those were relaxed by a learned potential and then loosely by DFT, which in a few left the potential's cell as it was.", "In our tests the cohesive energies of 22 transition metals missed by 0.4 eV per atom on average, and a compound carries its elements' errors in proportion.", "The states at the Fermi level are averaged over about 0.1 eV.", "A label such as N1 counts that element's sites, in the structure's order.", "Our list of phases has no other structure of this formula, so none was compared.", "r²SCAN can give a metal moments that are too large, or that the real one lacks, and can choose the wrong order.", "r²SCAN puts the magnetic metals Cr, Fe and Co too low in energy beside many of their compounds, so this crystal's energy above the hull may be too high."], "caution": "Some of these results are doubtful; see the notes after them.", "structure": {"cell": {"a": 3.283, "b": 11.008, "c": 11.142}, "sites": [["La", "4c", 0, 0.1025, 0.25], ["Co", "4c", 0, 0.8395, 0.25], ["Hf", "8f", 0, 0.3658, 0.0535], ["N", "4a", 0, 0, 0], ["N", "4c", 0, 0.4361, 0.25], ["N", "8f", 0, 0.2631, 0.6079]], "relaxed_in": "r²SCAN", "before_relaxation": {"source": "a calculated one from the Alexandria database", "space_group": "Cmcm", "cell": {"a": 3.255, "b": 11.086, "c": 11.118}, "sites": [["La", "4c", 0, 0.1032, 0.25], ["Co", "4c", 0, 0.8394, 0.25], ["Hf", "8f", 0, 0.3667, 0.0535], ["N", "4a", 0, 0, 0], ["N", "4c", 0, 0.4336, 0.25], ["N", "8f", 0, 0.2647, 0.6097]]}}, "values": {"formation_energy_eV_per_atom": -1.511, "energy_above_hull_meV_per_atom": 41, "cohesive_energy_eV_per_atom": 6.58, "band_gap_eV": 0.0, "states_at_fermi_level_per_eV_per_atom": 0.23, "unenhanced_sommerfeld_coefficient_mJ_per_K2_per_mol_of_atoms": 0.54, "density_g_per_cm3": 10.07, "volume_Å3_per_atom": 12.59, "magnetic_order": "ferromagnetic", "kind_of_order_is_decided_in_this_method": false, "net_moment_μB_per_formula_unit": 2.02, "formation_energy_with_spin_orbit_eV_per_atom": -1.509, "band_gap_with_spin_orbit_eV": 0.0, "states_at_fermi_level_with_spin_orbit_per_eV_per_atom": 0.23, "dimensions_of_bonding": 3, "is_polar": false, "nearest_neighbours_Å": {"Co–N": 1.95, "Hf–N": 2.12, "La–N": 2.46}, "neighbours": {"La": "8 N (2 at 2.46, 4 at 2.72 and 2 at 3.01 Å), 3 Co (1 at 2.89 and 2 at 3.08 Å), 2 La at 3.28 Å and 10 Hf (2 at 3.63 and 8 at 3.78 Å) [1 more N at 3.67 Å]", "Co": "4 N (2 at 1.95 and 2 at 1.96 Å), 4 Hf at 2.75 Å and 3 La (1 at 2.89 and 2 at 3.08 Å) [CoN₄ tetrahedron]", "Hf": "6 N at 2.12 to 2.32 Å, 2 Co at 2.75 Å, 5 Hf (1 at 3.19, 2 at 3.26 and 2 at 3.28 Å) and 5 La (1 at 3.63 and 4 at 3.78 Å) [HfN₆ octahedron, angles 84 to 97°]", "N1": "4 Hf at 2.29 Å and 2 La at 3.01 Å", "N2": "2 Co at 1.96 Å (114° apart), 2 Hf at 2.32 Å and 2 La at 2.46 Å", "N3": "1 Co at 1.95 Å, 3 Hf (1 at 2.12 and 2 at 2.25 Å) and 2 La at 2.72 Å"}, "shortest_distances_of_other_pairs_Å": {"Co–Co": 3.28}, "lowest_mixture_of_other_formulas": [{"formula": "LaHf3N5", "space_group": "Cmcm", "share_of_atoms": 0.75, "formation_energy_eV_per_atom": -1.892, "structure_is_from": "our own calculations"}, {"formula": "La2CoN3", "space_group": "Immm", "share_of_atoms": 0.125, "formation_energy_eV_per_atom": -1.063, "structure_is_from": "OQMD"}, {"formula": "Co", "share_of_atoms": 0.104}, {"formula": "N2", "space_group": "Pa-3", "share_of_atoms": 0.021, "formation_energy_eV_per_atom": -0.016, "structure_is_from": "the Materials Project"}], "energy_above_that_mixture_meV_per_atom": 41}, "notes_on_the_results": {"notes": ["Through its 8 N, La shares faces with 2 La, edges with 3 Co and 10 Hf, and corners with 2 La, 2 Co and 4 Hf. Through its 4 N, Co shares edges with 3 La and 4 Hf, and corners with 2 La, 2 Co (Co–N–Co 114°) and 2 Hf. Through its 6 N, Hf shares edges with 5 La, 2 Co and 5 Hf, and corners with 2 La, 1 Co and 3 Hf (Hf–N–Hf 141 to 180°).", "The formation energy is relative to double hcp La, ferromagnetic fcc Co (lower in r²SCAN than its usual form), hcp Hf and N₂ molecules.", "The magnetic order is undecided, since the lowest states are too close to rank with confidence.", "Its electrons could fill whole bands, but these overlap the next by at least 0.91 eV."]}, "run_times": {"relaxation_and_ground_state": ["The learned potential PET-OMat, first guess at the structure, which DFT may not use (16 atoms): 8 s on 4 vCPUs (AMD EPYC).", "r²SCAN single point, 2 runs (16 atoms): 17 s (48 k-points, spin-polarised) and 17 s (240 k-points, light settings) on 4 vCPUs (AMD EPYC).", "r²SCAN single point, 26 runs (spin-polarised): from 9 s (16 atoms, 324 k-points, light settings) to 3.2 min (64 atoms, 192 k-points) on 16 vCPUs (AMD EPYC), summing to 22 min.", "r²SCAN relaxation, 5 runs (spin-polarised): from 35 s (32 atoms, 100 k-points, 6 steps) to 2.6 min (64 atoms, 48 k-points, 6 steps) on 16 vCPUs (AMD EPYC), summing to 6.8 min.", "r²SCAN single point with band energies, 3 runs (16 atoms, 768 k-points, spin-polarised): from 39 s (bands at 19 k-points) to 59 s (bands at 206 k-points) on 16 vCPUs (AMD EPYC), summing to 2.3 min.", "r²SCAN single point with density of states (16 atoms, 96 k-points, 768-point k-mesh for the density of states, spin-polarised): 32 s on 16 vCPUs (AMD EPYC).", "r²SCAN+SOC single point with density of states (16 atoms, 96 k-points, 768-point k-mesh for the density of states): 76 s on 16 vCPUs (AMD EPYC).", "Together these used 8.8 vCPU-hours."]}}